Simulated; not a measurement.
{"formula": "MgSiP2", "space_group": "I-42d", "property": "surface energy and band edges", "of": {"face": "(0 0 1)", "termination": "half a plane of P, with MgSi at 1.27 Å beneath it as cut"}, "method": {"name": "r²SCAN on a slab, with HSE06 for the band edges that are marked so", "program": "dft", "known_error": "In our tests on ten faces, ionisation energies were on average 0.4 eV off in HSE06 and 0.8 in r²SCAN, and up to 1.1 and 1.7 too low (MgO), and seven faces' affinities 0.3 and 0.4 eV off on average, and up to 0.9 and 1.2; the surface energy is untested."}, "notes": ["The band edges are the crystal's own, and leave out the face's states in the gap.", "The cut leaves half of one plane on each side, and a face that ends in a whole plane can have very different values.", "The cut breaks 6.1 Mg–P (2.54 Å) and 6.1 Si–P (2.25 Å) bonds per nm², for the two new faces together.", "The slab is bare and stoichiometric. A learned potential (PET-OMat) chose its cut and starting positions, from which r²SCAN relaxed it, with its middle held. A reconstruction may have been missed.", "The remaining notes are on the crystal's structure and ground state.", "The gap in r²SCAN is typically 20 to 30% too narrow, by our tests."], "caution": "Some of these results are doubtful; see the notes after them.", "values": {"surface_energy_J_per_m2": 1.21, "ionisation_energy_eV": 5.87, "electron_affinity_eV": 4.25, "ionisation_energy_hse06_eV": 6.15, "electron_affinity_hse06_eV": 4.15, "gap_at_face_eV": 0.24, "filled_surface_states_above_valence_top_eV": 0.98, "empty_surface_states_below_conduction_bottom_eV": 0.39, "tensile_surface_stress_averaged_over_directions_N_per_m": 1.3, "outer_atoms_move_out_from_slab_middle_A": {"P": {"least": -0.11, "greatest": 0.03}}}, "structure": {"cell": {"a": 5.721, "c": 10.195}, "sites": [["Mg", "4a", 0, 0, 0], ["Si", "4b", 0, 0, 0.5], ["P", "8d", 0.2927, 0.25, 0.125]], "relaxed_in": "r²SCAN", "starting_structure": "a calculated one from the Open Quantum Materials Database", "slab": {"atoms": 64, "thickness_A": 20.4, "surface_cell": {"a": 5.72, "b": 11.44, "gamma": 90.0}}}, "ground_state": {"method": "r²SCAN", "program": "dft", "energy_above_hull_meV_per_atom": 0, "magnetic_order": "none"}, "notes_on_the_results": {"notes": ["Relaxing forms new P–P bonds of 2.29 Å.", "It moves Si atoms by up to 1.1 Å, so the values are of a face that has rearranged, and may no longer end as it was cut.", "Those states suggest that broken Si–P bonds are left dangling, and a face that rebonds can have a far lower energy and other band edges."]}, "run_times": {"this_property": ["The learned potential PET-OMat, first guess at the structure, which DFT may not use (8 atoms): 16 s on 4 vCPUs (AMD EPYC).", "The learned potential PET-OMat, screening and relaxations of candidate slabs, 3 runs (at most 128 atoms): from 61 s (1 face) to 6.4 min (13 faces) on 16 vCPUs (AMD EPYC), summing to 8.9 min.", "r²SCAN relaxation in a fixed cell, 7 runs (cell with vacuum): from 21 s (24 atoms, 9 k-points, 4 steps) to 14 min (80 atoms, 12 k-points, 5 steps) on 16 vCPUs, summing to 26 min.", "r²SCAN single point, 11 runs: from 5 s (8 atoms, 80 k-points) to 44 s (8 atoms, 1,170 k-points) on 4 vCPUs (AMD EPYC), summing to 3.8 min.", "r²SCAN single point, 15 runs: from 14 s (48 atoms, 6 k-points, cell with vacuum) to 8.1 min (80 atoms, 54 k-points, cell with vacuum) on 16 vCPUs, summing to 23 min.", "r²SCAN single point with band energies, 3 runs (cell with vacuum): from 50 s (40 atoms, 16 k-points, bands at 20 k-points) to 5.0 min (80 atoms, 15 k-points, bands at 17 k-points) on 16 vCPUs, summing to 10 min.", "r²SCAN single point with band energies (8 atoms, 75 k-points, bands at 1 k-point): 4 s on 4 vCPUs (AMD EPYC).", "HSE06 single point with band energies (8 atoms, 75 k-points, bands at 3 k-points): 37 s on 16 vCPUs (Intel Xeon).", "HSE06 single point, 3 runs (cell with vacuum): from 59 s (24 atoms, 4 k-points) to 6.7 min (48 atoms, 6 k-points) on 16 vCPUs (AMD EPYC), summing to 11 min.", "Together these used 22 vCPU-hours.", "These runs were for 6 cuts of its faces together."]}}